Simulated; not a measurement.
{"formula": "InGa2AlO6", "space_group": "C2/c", "property": "shifts of the vibrations at Γ with pressure", "method": {"name": "harmonic modes at Γ, from force constants by perturbation theory in r²SCAN, in cells with 2% less and more volume, with the shape and atoms relaxed", "program": "The DFT code, with our own scripts for the modes and their slopes", "known_error": "In our tests on 14 insulators without moments, half of 62 measured slopes, all under 10 cm⁻¹ per GPa, were met within 0.4, and nine in ten within 1.1."}, "notes": ["A Grüneisen parameter is −d ln ν/d ln V, and a slope is that times the frequency over the bulk modulus, both at zero pressure and 0 K.", "In our tests, two codes' Grüneisen parameters differed by up to 0.15 for lines above 170 cm⁻¹, and mostly by up to 0.4 for those from 90 to 150, and none under 90 was compared. For a line near 90 cm⁻¹ that pressure softens fast, they were −5.9 and −4.4.", "Polar modes are taken at their transverse frequencies.", "The cell's angles change too, so the axes' changes needn't add up to the volume's.", "The remaining notes are on the crystal's structure and ground state.", "The gap in r²SCAN is typically 20 to 30% too narrow, by our tests."], "structure": {"cell": {"a": 9.428, "b": 8.991, "c": 5.25, "beta": 98.16}, "sites": [["In", "4e", 0, 0.0942, 0.25], ["Ga", "8f", 0.1839, 0.4078, 0.2956], ["Al", "4e", 0, 0.7224, 0.25], ["O", "8f", 0.1054, 0.2638, 0.0769], ["O", "8f", 0.1162, 0.102, 0.6391], ["O", "8f", 0.1315, 0.4135, 0.6269]], "relaxed_in": "r²SCAN", "starting_structure": "a calculated one from the Alexandria database"}, "values": {"highest_mode_slope_cm-1_per_GPa": 4.9, "highest_mode_gruneisen_parameter": 1.16, "least_gruneisen_parameter_of_modes_from_50_cm-1": -1.4, "modes": [{"frequency_cm-1": 81, "symmetry": "Bg", "allowed_in": "Raman", "gruneisen_parameter": -0.9, "slope_cm-1_per_GPa": -0.4, "kinetic_energy_and_motion": "In 73%, Ga 18%"}, {"frequency_cm-1": 123, "symmetry": "Bu", "allowed_in": "infrared", "gruneisen_parameter": -1.4, "slope_cm-1_per_GPa": -1.0, "kinetic_energy_and_motion": "In 38%, O 29%, Ga 24%"}, {"frequency_cm-1": 136, "symmetry": "Bg", "allowed_in": "Raman", "gruneisen_parameter": -0.6, "slope_cm-1_per_GPa": -0.4, "kinetic_energy_and_motion": "Ga 64%, O 17%"}, {"frequency_cm-1": 138, "symmetry": "Ag", "allowed_in": "Raman", "gruneisen_parameter": 0.1, "slope_cm-1_per_GPa": 0.1, "kinetic_energy_and_motion": "Ga 72%"}, {"frequency_cm-1": 149, "symmetry": "Bu", "allowed_in": "infrared", "gruneisen_parameter": 0.3, "slope_cm-1_per_GPa": 0.2, "kinetic_energy_and_motion": "In 50%, Ga 40%"}, {"frequency_cm-1": 152, "symmetry": "Ag", "allowed_in": "Raman", "gruneisen_parameter": 0.4, "slope_cm-1_per_GPa": 0.3, "kinetic_energy_and_motion": "Ga 42%, In 41%, O 18%"}, {"frequency_cm-1": 172, "symmetry": "Au", "allowed_in": "infrared", "gruneisen_parameter": 0.58, "slope_cm-1_per_GPa": 0.6, "kinetic_energy_and_motion": "Ga 58%, In 31%"}, {"frequency_cm-1": 177, "symmetry": "Bg", "allowed_in": "Raman", "gruneisen_parameter": 0.74, "slope_cm-1_per_GPa": 0.7, "kinetic_energy_and_motion": "Ga 42%, In 39%, O 16%"}, {"frequency_cm-1": 189, "symmetry": "Ag", "allowed_in": "Raman", "gruneisen_parameter": 0.48, "slope_cm-1_per_GPa": 0.5, "kinetic_energy_and_motion": "Ga 72%"}, {"frequency_cm-1": 202, "symmetry": "Bg", "allowed_in": "Raman", "gruneisen_parameter": 0.7, "slope_cm-1_per_GPa": 0.8, "kinetic_energy_and_motion": "Ga 31%, O 29%, Al 22%"}, {"frequency_cm-1": 210, "symmetry": "Bu", "allowed_in": "infrared", "gruneisen_parameter": -0.1, "slope_cm-1_per_GPa": -0.1, "kinetic_energy_and_motion": "Ga 44%, O 37%, In 18%"}, {"frequency_cm-1": 218, "symmetry": "Bg", "allowed_in": "Raman", "gruneisen_parameter": 0.56, "slope_cm-1_per_GPa": 0.7, "kinetic_energy_and_motion": "O 54%, Al 20%, Ga 17%"}, {"frequency_cm-1": 240, "symmetry": "Bu", "allowed_in": "infrared", "gruneisen_parameter": -0.19, "slope_cm-1_per_GPa": -0.3, "kinetic_energy_and_motion": "O 56%, Ga 36%"}, {"frequency_cm-1": 244, "symmetry": "Au", "allowed_in": "infrared", "gruneisen_parameter": 0.85, "slope_cm-1_per_GPa": 1.2, "kinetic_energy_and_motion": "Ga 61%, O 26%"}, {"frequency_cm-1": 244, "symmetry": "Bg", "allowed_in": "Raman", "gruneisen_parameter": 1.04, "slope_cm-1_per_GPa": 1.4, "kinetic_energy_and_motion": "Ga 47%, In 25%, O 21%"}, {"frequency_cm-1": 252, "symmetry": "Ag", "allowed_in": "Raman", "gruneisen_parameter": 0.61, "slope_cm-1_per_GPa": 0.9, "kinetic_energy_and_motion": "O 42%, In 29%, Ga 29%"}, {"frequency_cm-1": 263, "symmetry": "Au", "allowed_in": "infrared", "gruneisen_parameter": 0.58, "slope_cm-1_per_GPa": 0.9, "kinetic_energy_and_motion": "Ga 68%"}, {"frequency_cm-1": 284, "symmetry": "Au", "allowed_in": "infrared", "gruneisen_parameter": 0.4, "slope_cm-1_per_GPa": 0.6, "kinetic_energy_and_motion": "O 84%"}, {"frequency_cm-1": 304, "symmetry": "Ag", "allowed_in": "Raman", "gruneisen_parameter": 0.74, "slope_cm-1_per_GPa": 1.3, "kinetic_energy_and_motion": "O 51%, Ga 36%"}, {"frequency_cm-1": 305, "symmetry": "Bu", "allowed_in": "infrared", "gruneisen_parameter": 1.89, "slope_cm-1_per_GPa": 3.2, "kinetic_energy_and_motion": "O 64%, Al 21%"}, {"frequency_cm-1": 325, "symmetry": "Au", "allowed_in": "infrared", "gruneisen_parameter": 0.66, "slope_cm-1_per_GPa": 1.2, "kinetic_energy_and_motion": "O 69%, Ga 19%"}, {"frequency_cm-1": 327, "symmetry": "Ag", "allowed_in": "Raman", "gruneisen_parameter": 2.32, "slope_cm-1_per_GPa": 4.2, "kinetic_energy_and_motion": "Al 51%, O 38%"}, {"frequency_cm-1": 330, "symmetry": "Bg", "allowed_in": "Raman", "gruneisen_parameter": 2.7, "slope_cm-1_per_GPa": 5.0, "kinetic_energy_and_motion": "O 65%, Al 18%"}, {"frequency_cm-1": 331, "symmetry": "Bg", "allowed_in": "Raman", "gruneisen_parameter": 1.14, "slope_cm-1_per_GPa": 2.1, "kinetic_energy_and_motion": "O 72%"}, {"frequency_cm-1": 347, "symmetry": "Bu", "allowed_in": "infrared", "gruneisen_parameter": 2.03, "slope_cm-1_per_GPa": 3.9, "kinetic_energy_and_motion": "O 48%, Al 33%; stretches Al–O"}, {"frequency_cm-1": 368, "symmetry": "Au", "allowed_in": "infrared", "gruneisen_parameter": 2.88, "slope_cm-1_per_GPa": 5.9, "kinetic_energy_and_motion": "Al 47%, O 39%; stretches Al–O"}, {"frequency_cm-1": 377, "symmetry": "Bu", "allowed_in": "infrared", "gruneisen_parameter": 1.28, "slope_cm-1_per_GPa": 2.7, "kinetic_energy_and_motion": "O 76%"}, {"frequency_cm-1": 391, "symmetry": "Ag", "allowed_in": "Raman", "gruneisen_parameter": 1.2, "slope_cm-1_per_GPa": 2.6, "kinetic_energy_and_motion": "O 98%"}, {"frequency_cm-1": 394, "symmetry": "Au", "allowed_in": "infrared", "gruneisen_parameter": 1.23, "slope_cm-1_per_GPa": 2.7, "kinetic_energy_and_motion": "O 67%, Al 16%"}, {"frequency_cm-1": 407, "symmetry": "Bg", "allowed_in": "Raman", "gruneisen_parameter": 1.11, "slope_cm-1_per_GPa": 2.5, "kinetic_energy_and_motion": "O 74%"}, {"frequency_cm-1": 412, "symmetry": "Bu", "allowed_in": "infrared", "gruneisen_parameter": 1.17, "slope_cm-1_per_GPa": 2.7, "kinetic_energy_and_motion": "O 61%, Al 30%"}, {"frequency_cm-1": 415, "symmetry": "Ag", "allowed_in": "Raman", "gruneisen_parameter": 2.02, "slope_cm-1_per_GPa": 4.7, "kinetic_energy_and_motion": "O 93%"}, {"frequency_cm-1": 452, "symmetry": "Bu", "allowed_in": "infrared", "gruneisen_parameter": 0.89, "slope_cm-1_per_GPa": 2.2, "kinetic_energy_and_motion": "O 45%, Al 44%"}, {"frequency_cm-1": 455, "symmetry": "Au", "allowed_in": "infrared", "gruneisen_parameter": 1.13, "slope_cm-1_per_GPa": 2.9, "kinetic_energy_and_motion": "O 89%"}, {"frequency_cm-1": 455, "symmetry": "Ag", "allowed_in": "Raman", "gruneisen_parameter": 0.96, "slope_cm-1_per_GPa": 2.5, "kinetic_energy_and_motion": "O 72%, Al 24%"}, {"frequency_cm-1": 461, "symmetry": "Bg", "allowed_in": "Raman", "gruneisen_parameter": 1.12, "slope_cm-1_per_GPa": 2.9, "kinetic_energy_and_motion": "O 62%, Al 29%"}, {"frequency_cm-1": 473, "symmetry": "Bg", "allowed_in": "Raman", "gruneisen_parameter": 1.27, "slope_cm-1_per_GPa": 3.3, "kinetic_energy_and_motion": "O 51%, Al 29%, Ga 15%"}, {"frequency_cm-1": 528, "symmetry": "Bu", "allowed_in": "infrared", "gruneisen_parameter": 1.65, "slope_cm-1_per_GPa": 4.8, "kinetic_energy_and_motion": "O 75%, Al 16%; stretches Ga–O and Al–O"}, {"frequency_cm-1": 529, "symmetry": "Ag", "allowed_in": "Raman", "gruneisen_parameter": 1.5, "slope_cm-1_per_GPa": 4.4, "kinetic_energy_and_motion": "O 90%"}, {"frequency_cm-1": 532, "symmetry": "Bg", "allowed_in": "Raman", "gruneisen_parameter": 1.24, "slope_cm-1_per_GPa": 3.7, "kinetic_energy_and_motion": "O 76%, Al 20%; stretches Al–O"}, {"frequency_cm-1": 551, "symmetry": "Au", "allowed_in": "infrared", "gruneisen_parameter": 1.14, "slope_cm-1_per_GPa": 3.5, "kinetic_energy_and_motion": "O 98%"}, {"frequency_cm-1": 558, "symmetry": "Bu", "allowed_in": "infrared", "gruneisen_parameter": 1.41, "slope_cm-1_per_GPa": 4.4, "kinetic_energy_and_motion": "O 78%, Al 16%; stretches Al–O"}, {"frequency_cm-1": 591, "symmetry": "Bg", "allowed_in": "Raman", "gruneisen_parameter": 1.51, "slope_cm-1_per_GPa": 5.0, "kinetic_energy_and_motion": "O 83%; stretches Ga–O and Al–O"}, {"frequency_cm-1": 601, "symmetry": "Bu", "allowed_in": "infrared", "gruneisen_parameter": 1.57, "slope_cm-1_per_GPa": 5.3, "kinetic_energy_and_motion": "O 85%; stretches Ga–O"}, {"frequency_cm-1": 617, "symmetry": "Bg", "allowed_in": "Raman", "gruneisen_parameter": 1.34, "slope_cm-1_per_GPa": 4.6, "kinetic_energy_and_motion": "O 89%; stretches Ga–O"}, {"frequency_cm-1": 621, "symmetry": "Au", "allowed_in": "infrared", "gruneisen_parameter": 1.64, "slope_cm-1_per_GPa": 5.7, "kinetic_energy_and_motion": "O 94%; stretches Ga–O"}, {"frequency_cm-1": 622, "symmetry": "Ag", "allowed_in": "Raman", "gruneisen_parameter": 1.38, "slope_cm-1_per_GPa": 4.8, "kinetic_energy_and_motion": "O 95%; stretches Ga–O and Al–O"}, {"frequency_cm-1": 633, "symmetry": "Ag", "allowed_in": "Raman", "gruneisen_parameter": 1.15, "slope_cm-1_per_GPa": 4.1, "kinetic_energy_and_motion": "O 93%; stretches Ga–O"}, {"frequency_cm-1": 651, "symmetry": "Ag", "allowed_in": "Raman", "gruneisen_parameter": 1.45, "slope_cm-1_per_GPa": 5.3, "kinetic_energy_and_motion": "O 90%; stretches Ga–O"}, {"frequency_cm-1": 651, "symmetry": "Bu", "allowed_in": "infrared", "gruneisen_parameter": 1.17, "slope_cm-1_per_GPa": 4.3, "kinetic_energy_and_motion": "O 95%; stretches Ga–O"}, {"frequency_cm-1": 658, "symmetry": "Au", "allowed_in": "infrared", "gruneisen_parameter": 1.31, "slope_cm-1_per_GPa": 4.8, "kinetic_energy_and_motion": "O 94%; stretches Ga–O and Al–O"}, {"frequency_cm-1": 673, "symmetry": "Bg", "allowed_in": "Raman", "gruneisen_parameter": 1.29, "slope_cm-1_per_GPa": 4.9, "kinetic_energy_and_motion": "O 92%; stretches Ga–O"}, {"frequency_cm-1": 685, "symmetry": "Au", "allowed_in": "infrared", "gruneisen_parameter": 1.17, "slope_cm-1_per_GPa": 4.5, "kinetic_energy_and_motion": "O 98%; stretches Ga–O"}, {"frequency_cm-1": 740, "symmetry": "Au", "allowed_in": "infrared", "gruneisen_parameter": 1.17, "slope_cm-1_per_GPa": 4.8, "kinetic_energy_and_motion": "O 92%; stretches Ga–O"}, {"frequency_cm-1": 743, "symmetry": "Bg", "allowed_in": "Raman", "gruneisen_parameter": 1.07, "slope_cm-1_per_GPa": 4.4, "kinetic_energy_and_motion": "O 90%; stretches Ga–O and Al–O"}, {"frequency_cm-1": 753, "symmetry": "Bu", "allowed_in": "infrared", "gruneisen_parameter": 1.16, "slope_cm-1_per_GPa": 4.9, "kinetic_energy_and_motion": "O 91%; stretches Ga–O"}, {"frequency_cm-1": 764, "symmetry": "Ag", "allowed_in": "Raman", "gruneisen_parameter": 1.16, "slope_cm-1_per_GPa": 4.9, "kinetic_energy_and_motion": "O 94%; stretches Ga–O"}], "bulk_modulus_GPa": 179, "percent_change_of_axes_for_1_percent_of_volume": {"a": 0.43, "b": 0.38, "c": 0.21}}, "ground_state": {"method": "r²SCAN", "program": "dft", "energy_above_hull_meV_per_atom": 38, "magnetic_order": "none"}, "notes_on_the_results": {"notes": ["A separate calculation of its harmonic spectrum, by frozen waves, found no imaginary mode at its own wavevectors."]}, "run_times": {"this_property": ["r²SCAN relaxation in a fixed cell, 7 runs (20 atoms, 196 k-points): from 12 s (3 steps) to 28 s (5 steps) on 16 vCPUs (AMD EPYC), summing to 2.2 min.", "r²SCAN DFPT Γ-point phonons with their ground state, 3 runs (20 atoms, 64 k-points): 41 to 55 s each on 16 vCPUs (Intel Xeon), summing to 2.5 min.", "Together these used 76 vCPU-minutes."]}}